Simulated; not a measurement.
{"formula": "CuScOSe", "space_group": "P222_1", "property": "relaxed structure and formation energy", "method": {"name": "r²SCAN", "program": "dft", "known_error": "On compounds other than oxides and halides in our tests, it missed measured formation enthalpies by 0.06 eV per atom and volumes by 1.6% on average. Its competing phases and elements may have used any of our builds. Put on one zero, their energies agreed within 0.13 meV per atom in nine of ten, but about one magnetic run in fifty ended in another state."}, "notes": ["The hull is built from a list of measured and predicted phases of these elements, in the same method. Most of those were relaxed by a learned potential and then loosely by DFT, which in a few left the potential's cell as it was.", "In our tests the cohesive energies of 22 transition metals missed by 0.4 eV per atom on average, and a compound carries its elements' errors in proportion.", "A label such as Cu1 counts that element's sites, in the structure's order.", "Our list of phases has no other structure of this formula, so none was compared.", "r²SCAN puts Cu's and Ag's filled d levels too high, so such a compound's gap is typically 0.6 to 1.1 eV too narrow, and can close."], "structure": {"cell": {"a": 5.394, "b": 10.32, "c": 5.39}, "sites": [["Cu", "2a", 0.2447, 0, 0], ["Cu", "2c", 0, 0.1961, 0.25], ["Sc", "2c", 0, 0.5891, 0.25], ["Sc", "2d", 0.5, 0.41, 0.25], ["O", "2b", 0.2497, 0.5, 0], ["O", "2b", 0.7488, 0.5, 0], ["Se", "4e", 0.2878, 0.2159, 0.9571]], "relaxed_in": "r²SCAN", "before_relaxation": {"source": "a calculated one from the Open Quantum Materials Database", "space_group": "P2_1", "cell": {"a": 5.41, "b": 5.401, "c": 10.369, "beta": 92.11}, "sites": [["Cu", "2a", 0.0009, 0, 0.3003], ["Cu", "2a", 0.2805, 0.755, 0.5021], ["Sc", "2a", 0.0046, 0.483, 0.0902], ["Sc", "2a", 0.4949, 0.4839, 0.91], ["O", "2a", 0.2487, 0.7308, 0.001], ["O", "2a", 0.2504, 0.2322, 0], ["Se", "2a", 0.291, 0.7932, 0.7196], ["Se", "2a", 0.2918, 0.7079, 0.2853]]}}, "values": {"formation_energy_eV_per_atom": -1.931, "energy_above_hull_meV_per_atom": 147, "cohesive_energy_eV_per_atom": 5.25, "band_gap_eV": 1.32, "gap_is_direct": true, "least_direct_gap_eV": 1.32, "density_g_per_cm3": 4.5, "volume_Å3_per_atom": 18.75, "magnetic_order": "none", "dimensions_of_bonding": 3, "is_polar": false, "nearest_neighbours_Å": {"Sc–O": 2.12, "Cu–Se": 2.22}, "neighbours": {"Cu1 and Cu2": "2 Se at 2.22 to 2.25 Å (168 to 169° apart) and 2 Cu at 2.77 Å", "Sc1 and Sc2": "4 O at 2.12 Å and 2 Se at 2.78 to 2.80 Å", "O1 and O2": "4 Sc at 2.12 Å", "Se": "2 Cu at 2.22 and 2.25 Å (76° apart) and 2 Sc at 2.78 and 2.80 Å"}, "shortest_distances_of_other_pairs_Å": {"Sc–Sc": 3.26, "Cu–Sc": 3.48}, "lowest_mixture_of_other_formulas": [{"formula": "Sc2O3", "space_group": "Ia-3", "share_of_atoms": 0.417, "formation_energy_eV_per_atom": -3.857, "structure_is_from": "the Materials Project"}, {"formula": "CuScSe2", "space_group": "C2/m", "share_of_atoms": 0.333, "formation_energy_eV_per_atom": -1.293, "structure_is_from": "the Materials Project"}, {"formula": "Cu3Se2", "space_group": "P-42_1m", "share_of_atoms": 0.208, "formation_energy_eV_per_atom": -0.191, "structure_is_from": "the Materials Project"}, {"formula": "Cu", "share_of_atoms": 0.042}], "energy_above_that_mixture_meV_per_atom": 147}, "notes_on_the_results": {"notes": ["DFT reaches this structure both by itself and after a learned potential has taken the relaxation's first steps. No distortion of lower symmetry was looked for, except any that an order of spins or orbitals brings, so the crystal may be unstable against one.", "The crystal's relaxation began in space group P2_1 with 16 atoms in the primitive cell, and ended within 0.03 Å of the higher symmetry of space group P222_1.", "Through its 4 O and 2 Se, each Sc shares edges with 6 Sc, and corners with 2 Sc (Sc–O–Sc 128°). That count leaves out Cu.", "The formation energy is relative to fcc Cu, hcp Sc (ferromagnetic in r²SCAN, unlike the real metal; the moments lower that metal by about 40 meV per Sc atom), O₂ molecules and trigonal Se.", "No moments survive from a start with parallel spins.", "The band gap is direct, at a point near k = (0.5, 0, 0.47). Here k is in the reciprocal axes of the conventional cell."]}, "run_times": {"relaxation_and_ground_state": ["The learned potential PET-MAD, first guess at the structure, which DFT may not use (16 atoms): 8 s on 4 vCPUs (AMD EPYC).", "r²SCAN single point, 2 runs (16 atoms, 36 k-points, spin-polarised): 48 s each on 4 vCPUs (Intel Xeon).", "r²SCAN relaxation, 2 runs (16 atoms): 19 s (128 k-points, 3 steps) and 22 s (36 k-points, 8 steps) on 16 vCPUs (Intel Xeon).", "r²SCAN relaxation (16 atoms, 24 k-points, 5 steps): 37 s on 4 vCPUs (Intel Xeon).", "r²SCAN single point with band energies (16 atoms, 36 k-points, bands at 72 k-points): 18 s on 16 vCPUs (Intel Xeon).", "r²SCAN single point with band energies, 3 runs (16 atoms, 36 k-points): from 39 s (bands at 18 k-points) to 45 s (bands at 34 k-points) on 4 vCPUs (Intel Xeon), summing to 2.1 min.", "Together these used 34 vCPU-minutes."]}}